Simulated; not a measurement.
{"formula": "KH", "space_group": "Fm-3m", "property": "point defect", "of": {"defect": "Cd on K's site"}, "method": {"name": "r²SCAN supercell at one k-point, searched from several starting structures in PBEsol, corrected for its size, and set against HSE06's band edges", "program": "VASP 6.6.1, with our DFT code for the band edges and the permittivity, and pydefect 0.10.1 for the correction", "known_error": "Twenty donors' levels were 0.15 eV from measured ones on average, but the seven deeper than 0.1 eV were 0.4 off and the worst 1.4; formation energies were 0.5 eV off for Schottky and Frenkel pairs, nearly all in halides, and a like calculation of neutral oxygen vacancies was 0.8 eV off."}, "notes": ["Charges from +1 to −1 were calculated, in a supercell of 54 atoms whose images lie 12.0 Å apart. There, at one mean-value k-point, away from Γ, VASP relaxed ten defect structures with PBEsol, and then, with r²SCAN, the best at each charge that the defect held. A relaxation stops, often at its first step in the second functional, once it is predicted to gain under 4 meV more in the first or 8 meV in the second, and that gain is counted. One that runs out of steps may have up to 50 meV left. The size correction (after Kumagai and Oba) uses a static permittivity of 7.1.", "The remaining notes are on the crystal's structure and ground state.", "The gap in r²SCAN is typically 20 to 30% too narrow, by our tests."], "caution": "Some of these results are doubtful; see the notes after them.", "structure": {"cell": {"a": 5.658}, "sites": [["K", "4a", 0, 0, 0], ["H", "4b", 0.5, 0.5, 0.5]], "relaxed_in": "r²SCAN", "starting_structure": "a measured one from the Crystallography Open Database"}, "values": {"host_band_gap_eV": 4.5, "stable_charges": [1, -1], "further_charges_may_be_stable": true, "transition_levels": [{"charges": "+1/-1", "above_valence_band_eV": 2.97, "below_conduction_band_eV": 1.53}], "formation_energy_with_fermi_level_at_valence_band_top_eV": {"+1": -0.86, "0": 2.17, "-1": 5.08}, "formation_energy_with_fermi_level_in_mid_gap_eV": 1.39, "growth_for_these_energies": {"chemical_potentials_from_elements_at_0_K_eV": {"Cd": -0.16, "K": 0.0}, "in_equilibrium_with": ["elemental K", "solid K₂Cd₃ from Alexandria"]}, "capture_of_a_carrier": {"charge_before": -1, "captures": "hole", "zero_phonon_line_eV": 2.92, "relaxation_energy_eV": 1.52, "mean_phonon_energy_meV": 54, "huang_rhys_factor": null, "classical_barrier_to_nonradiative_capture_eV": 0.32, "emission_peak_if_radiative_eV": 1.39, "emission_width_at_300_K_eV": 0.76}}, "ground_state": {"method": "r²SCAN", "program": "our DFT code", "energy_above_hull_meV_per_atom": 0, "magnetic_order": "none"}, "repeats": [{"of": "the study of a defect", "report": ["Where the record gives no value, any figure that this repeat has for it isn't a value either.", "With r²SCAN, our DFT code recomputed the charge states that are stable or nearly so, on VASP's structures, with its own PAW files and elemental energies. The conditions of growth, the permittivity and HSE06's shift of the band edges weren't recomputed. Our DFT code's orbitals weren't examined, so VASP's runs decide which states count, and which of them move with a band edge. VASP's values are in brackets. Counting from the valence-band top, it has (+1/−1) at 2.97 eV (2.97 eV). The defect's formation energy in mid-gap is 1.41 eV (1.39 eV), and its emission peaks at 1.40 eV (1.39 eV). The band is 0.77 eV wide (0.76 eV) at 300 K, but that keeps the phonons' energy from VASP's forces. The light is that of the transition that was picked from VASP's levels, and its relaxation is 1.53 eV (1.52 eV).", "The repeat doesn't remove any doubt that the notes give."], "run_times": {"this_calculation": ["Our DFT code, r²SCAN single point, 5 runs (54 atoms, 1 k-point): from 6 s to 27 s (spin-polarised) on 4 vCPUs, summing to 86 s.", "pydefect, finite-size charge corrections, 3 runs: 2 s each on 4 vCPUs (Intel Xeon), summing to 6 s.", "Our DFT code, r²SCAN single point with band energies (2 atoms, 7×7×7 k-mesh, bands at 26 k-points): 3 s on 4 vCPUs (Intel Xeon).", "Together these used 6.3 vCPU-minutes."]}}], "notes_on_the_results": {"notes": ["Aligned by the mean electrostatic potential, HSE06's valence-band top lies 0.46 eV below r²SCAN's, and its conduction-band bottom 0.17 eV above r²SCAN's, whose gap is 3.87 eV with the supercell's settings. Unless it is said below, a deep level stays put while those edges move, so its depth changes by that edge's shift.", "The level (+1/−1) takes more than one electron at once, but there the charge 0 lies 0.05 eV higher, so near that a negative U isn't shown.", "At a charge of +1, it has 6 H at 2.08 to 2.36 Å, where K had 6 H at 2.83 Å, and 5 H atoms have moved 0.6 to 0.7 Å towards the defect's site. At a charge of −1, it has 6 H at 3.01 to 3.14 Å, where K had 6 H at 2.83 Å.", "By these energies the crystal can't form from H₂ at 1000 K and 1 bar (−0.71 eV for H), so the growth that needs the least of that gas is taken, whether or not it is the best.", "At a charge of −1 the defect can capture a hole from the valence-band top, which frees 2.92 eV. The atoms then move, by 7.1 amu^½ Å in mass-weighted distance, and give 1.52 eV to phonons, so the emission peaks at 1.39 eV. Of that relaxation, 0.43 eV is the correction for the cell's size, mostly for the ions' polarisation beyond it. The motion and its forces are only those within the cell. By the forces that set off that motion, the phonons' mean energy is 54 meV, and so the Huang–Rhys factor is 28. That makes the band 0.67 eV wide at half its height in the cold, and 0.76 eV at 300 K. The two states' parabolas cross 0.32 eV up, which is the classical barrier to capture without light. Any error in HSE06's gap passes into these energies. This capture is at the level (0/−1), 2.92 eV above the valence-band top and 1.58 eV below the conduction-band bottom. That isn't among the levels above, since the state at a charge of 0 misses being stable by 0.05 eV where it comes nearest. In that state, with one unpaired electron and 50% of the atoms' spin on one Cd, it has 3 H at 1.95 Å, where K had 6 H at 2.83 Å (of which 3 H are now 3.56 to 3.59 Å away), and lies 0.6 Å off the site. Stiff modes rule the phonons' mean energy, and far softer ones the atoms' motion, so that Huang–Rhys factor can't be trusted. The hole is taken from its band's edge, though by this method it first traps itself in this crystal, by 0.85 eV, which would lower the zero-phonon line by as much. In our tests in GaN, this method's emission peaks were 0.15 to 0.9 eV too low.", "With the Fermi level less than 0.86 eV above the valence-band top its energy is below zero, so it would form until it had pushed the Fermi level back.", "Only the nearest neighbours are listed, so longer bonds may be left out. HSE06 often makes so wide a gap too narrow, by a few tenths of an eV or, in the widest, by over 2 eV, so levels may lie further from one edge or both than is given, and one just inside the true gap may be missed. The edges' error also passes into the formation energies of charged states, and of those with a shallow or localised carrier.", "The remaining notes are on the crystal's structure and ground state.", "Learned potentials relaxed some other structures of this formula and put them higher, and DFT didn't calculate them, so one may still be lower."]}, "run_times": {"this_property": ["Our DFT code, r²SCAN single point, 2 runs (2 atoms): 2 s (9×9×9 k-mesh) and 4 s (6×6×6 k-mesh) on 4 vCPUs.", "Our DFT code, HSE06 single point with band energies (2 atoms, 5×5×5 k-mesh, bands at 1 k-point): 2 s on 16 vCPUs (Intel Xeon).", "Our DFT code, r²SCAN single point with band energies (2 atoms, 7×7×7 k-mesh, bands at 4 k-points): 6 s on 4 vCPUs (Intel Xeon).", "Our DFT code, r²SCAN DFPT Γ-point phonons, permittivity and Born charges with their ground state (2 atoms, 6×6×6 k-mesh, further k-points of its own for the field's response): 10 s on 4 vCPUs (Intel Xeon).", "pydefect, finite-size charge corrections, 10 runs: 2 to 4 s each on 4 vCPUs (AMD EPYC), summing to 25 s.", "Its runs, timed or not, include those on the perfect crystal, and any on an element, but not those behind its hull of competing phases."]}}